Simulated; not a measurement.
{"series": "Ions by the loss of StBu from MCl2(StBu), in the gas", "what_changes": "the central atom, M", "about": "These values are gathered from the members' own records, and the series may have further members that aren't given here. A pair of members is compared in the methods that have both. The methods disagree on it if two put it in opposite orders, each by more than any stated margin, and it's otherwise too close to tell if one is within that margin. Signs are counted likewise. A percentage is null where the mean size is within the margin. Agreement between methods doesn't show that they're right.", "quantities": [{"quantity": "the threshold at 0 K of dissociative attachment, with the electron on what is lost, in eV", "methods_and_checks": ["A threshold is the least energy that an electron has to bring for the parts at rest, with no barrier or resonance calculated, and a negative one means that the step gives out energy. Single points in PySCF, in a triple-zeta basis with diffuse functions (quadruple zeta for CCSD(T)), on ωB97X-D3(BJ) structures, with a shared spin–orbit shift and, unless the value is vertical, zero-point energy. A member may never have been made. Each ion has the lowest form that any start reached. Other isomers weren't searched for, and may lie lower. Thresholds of attachment aren't checked against measurements."], "members": [{"member": "e⁻ + BCl2(StBu) → BCl2 + StBu⁻", "ωB97M-V": 2.42, "PBE0-D3(BJ)": 2.41, "r²SCAN-D4": 2.24, "B2GP-PLYP-D3(BJ)": 2.4, "CCSD(T)": 2.34}, {"member": "e⁻ + AlCl2(StBu) → AlCl2 + StBu⁻", "ωB97M-V": 1.86, "PBE0-D3(BJ)": 1.8, "r²SCAN-D4": 1.73, "B2GP-PLYP-D3(BJ)": 1.85, "CCSD(T)": 1.81}, {"member": "e⁻ + GaCl2(StBu) → GaCl2 + StBu⁻", "ωB97M-V": 1.29, "PBE0-D3(BJ)": 1.36, "r²SCAN-D4": 1.28, "B2GP-PLYP-D3(BJ)": 1.42}, {"member": "e⁻ + InCl2(StBu) → InCl2 + StBu⁻", "ωB97M-V": 0.89, "PBE0-D3(BJ)": 0.92, "r²SCAN-D4": 0.82, "B2GP-PLYP-D3(BJ)": 0.96}], "agreement": {"margin": 0.05, "all methods": {"on_each_member's_sign": {"agree": 4, "disagree": 0}, "on_each_pair's_order": {"agree": 6, "disagree": 0}}, "PBE0-D3(BJ) against ωB97M-V": {"on_each_member's_sign": {"agree": 4, "disagree": 0}, "on_each_pair's_order": {"agree": 6, "disagree": 0}, "mean_difference": 0.0075, "mean_absolute_difference_as_percent_of_the_mean_size": 2.6, "mean_absolute_difference_in_changes_between_members_as_percent_of_their_mean_size": 8.3}, "r²SCAN-D4 against ωB97M-V": {"on_each_member's_sign": {"agree": 4, "disagree": 0}, "on_each_pair's_order": {"agree": 6, "disagree": 0}, "mean_difference": -0.0975, "mean_absolute_difference_as_percent_of_the_mean_size": 6.0, "mean_absolute_difference_in_changes_between_members_as_percent_of_their_mean_size": 11.0}, "B2GP-PLYP-D3(BJ) against ωB97M-V": {"on_each_member's_sign": {"agree": 4, "disagree": 0}, "on_each_pair's_order": {"agree": 6, "disagree": 0}, "mean_difference": 0.0425, "mean_absolute_difference_as_percent_of_the_mean_size": 3.6, "mean_absolute_difference_in_changes_between_members_as_percent_of_their_mean_size": 10.3}, "CCSD(T) against ωB97M-V": {"on_each_member's_sign": {"agree": 2, "disagree": 0}, "on_each_pair's_order": {"agree": 1, "disagree": 0}, "mean_difference": -0.065, "mean_absolute_difference_as_percent_of_the_mean_size": 3.0, "mean_absolute_difference_in_changes_between_members_as_percent_of_their_mean_size": 5.4}}}, {"quantity": "the threshold at 0 K of dissociative ionisation, in eV", "methods_and_checks": ["A threshold is the least energy that an electron has to bring for the parts at rest, with no barrier or resonance calculated, and a negative one means that the step gives out energy. Single points in PySCF, in a triple-zeta basis with diffuse functions (quadruple zeta for CCSD(T)), on ωB97X-D3(BJ) structures, with a shared spin–orbit shift and, unless the value is vertical, zero-point energy. A member may never have been made. Each ion has the lowest form that any start reached. Other isomers weren't searched for, and may lie lower. The check that follows covers only the members that are marked as within it. On 16 measured thresholds of dissociative ionisation (of halomethanes, three hydrides and three carbonyls), ωB97M-V is off by a mean of 0.25 eV (2.1%), which passes the limit of 3% that was set beforehand, as do its trends."], "members": [{"member": "e⁻ + BCl2(StBu) → BCl2⁺ + StBu + 2 e⁻", "ωB97M-V": 11.67, "PBE0-D3(BJ)": 11.77, "r²SCAN-D4": 11.67, "B2GP-PLYP-D3(BJ)": 11.67, "CCSD(T)": 11.75}, {"member": "e⁻ + AlCl2(StBu) → AlCl2⁺ + StBu + 2 e⁻", "ωB97M-V": 11.63, "PBE0-D3(BJ)": 11.67, "r²SCAN-D4": 11.64, "B2GP-PLYP-D3(BJ)": 11.64, "CCSD(T)": 11.7}, {"member": "e⁻ + GaCl2(StBu) → GaCl2⁺ + StBu + 2 e⁻", "ωB97M-V": 11.45, "PBE0-D3(BJ)": 11.46, "r²SCAN-D4": 11.51, "B2GP-PLYP-D3(BJ)": 11.5}, {"member": "e⁻ + InCl2(StBu) → InCl2⁺ + StBu + 2 e⁻", "ωB97M-V": 11.03, "PBE0-D3(BJ)": 10.99, "r²SCAN-D4": 11.01, "B2GP-PLYP-D3(BJ)": 11.07}], "agreement": {"margin": 0.05, "all methods": {"on_each_member's_sign": {"agree": 4, "disagree": 0}, "on_each_pair's_order": {"agree": 5, "disagree": 0, "too_close_to_tell": 1}}, "PBE0-D3(BJ) against ωB97M-V": {"on_each_member's_sign": {"agree": 4, "disagree": 0}, "on_each_pair's_order": {"agree": 5, "disagree": 0, "too_close_to_tell": 1}, "mean_difference": 0.0275, "mean_absolute_difference_as_percent_of_the_mean_size": 0.4, "mean_absolute_difference_in_changes_between_members_as_percent_of_their_mean_size": 21.4}, "r²SCAN-D4 against ωB97M-V": {"on_each_member's_sign": {"agree": 4, "disagree": 0}, "on_each_pair's_order": {"agree": 5, "disagree": 0, "too_close_to_tell": 1}, "mean_difference": 0.0125, "mean_absolute_difference_as_percent_of_the_mean_size": 0.2, "mean_absolute_difference_in_changes_between_members_as_percent_of_their_mean_size": 11.9}, "B2GP-PLYP-D3(BJ) against ωB97M-V": {"on_each_member's_sign": {"agree": 4, "disagree": 0}, "on_each_pair's_order": {"agree": 5, "disagree": 0, "too_close_to_tell": 1}, "mean_difference": 0.025, "mean_absolute_difference_as_percent_of_the_mean_size": 0.2, "mean_absolute_difference_in_changes_between_members_as_percent_of_their_mean_size": 8.6}, "CCSD(T) against ωB97M-V": {"on_each_member's_sign": {"agree": 2, "disagree": 0}, "on_each_pair's_order": {"agree": 0, "disagree": 0, "too_close_to_tell": 1}, "mean_difference": 0.075, "mean_absolute_difference_as_percent_of_the_mean_size": 0.6, "mean_absolute_difference_in_changes_between_members_as_percent_of_their_mean_size": null}}}, {"quantity": "the threshold at 0 K of dissociative attachment, with the electron on what remains, in eV", "methods_and_checks": ["A threshold is the least energy that an electron has to bring for the parts at rest, with no barrier or resonance calculated, and a negative one means that the step gives out energy. Single points in PySCF, in a triple-zeta basis with diffuse functions (quadruple zeta for CCSD(T)), on ωB97X-D3(BJ) structures, with a shared spin–orbit shift and, unless the value is vertical, zero-point energy. A member may never have been made. Each ion has the lowest form that any start reached. Other isomers weren't searched for, and may lie lower. Thresholds of attachment aren't checked against measurements."], "members": [{"member": "e⁻ + BCl2(StBu) → BCl2⁻ + StBu", "ωB97M-V": 3.04, "PBE0-D3(BJ)": 3.16, "r²SCAN-D4": 3.1, "B2GP-PLYP-D3(BJ)": 3.15, "CCSD(T)": 2.98}, {"member": "e⁻ + AlCl2(StBu) → AlCl2⁻ + StBu", "ωB97M-V": 1.47, "PBE0-D3(BJ)": 1.5, "r²SCAN-D4": 1.59, "B2GP-PLYP-D3(BJ)": 1.58, "CCSD(T)": 1.53}, {"member": "e⁻ + GaCl2(StBu) → GaCl2⁻ + StBu", "ωB97M-V": 0.22, "PBE0-D3(BJ)": 0.31, "r²SCAN-D4": 0.29, "B2GP-PLYP-D3(BJ)": 0.36}, {"member": "e⁻ + InCl2(StBu) → InCl2⁻ + StBu", "ωB97M-V": -0.37, "PBE0-D3(BJ)": -0.37, "r²SCAN-D4": -0.42, "B2GP-PLYP-D3(BJ)": -0.41}], "agreement": {"margin": 0.05, "all methods": {"on_each_member's_sign": {"agree": 4, "disagree": 0}, "on_each_pair's_order": {"agree": 6, "disagree": 0}}, "PBE0-D3(BJ) against ωB97M-V": {"on_each_member's_sign": {"agree": 4, "disagree": 0}, "on_each_pair's_order": {"agree": 6, "disagree": 0}, "mean_difference": 0.06, "mean_absolute_difference_as_percent_of_the_mean_size": 4.7, "mean_absolute_difference_in_changes_between_members_as_percent_of_their_mean_size": 3.7}, "r²SCAN-D4 against ωB97M-V": {"on_each_member's_sign": {"agree": 4, "disagree": 0}, "on_each_pair's_order": {"agree": 6, "disagree": 0}, "mean_difference": 0.05, "mean_absolute_difference_as_percent_of_the_mean_size": 5.9, "mean_absolute_difference_in_changes_between_members_as_percent_of_their_mean_size": 4.5}, "B2GP-PLYP-D3(BJ) against ωB97M-V": {"on_each_member's_sign": {"agree": 4, "disagree": 0}, "on_each_pair's_order": {"agree": 6, "disagree": 0}, "mean_difference": 0.08, "mean_absolute_difference_as_percent_of_the_mean_size": 7.8, "mean_absolute_difference_in_changes_between_members_as_percent_of_their_mean_size": 4.7}, "CCSD(T) against ωB97M-V": {"on_each_member's_sign": {"agree": 2, "disagree": 0}, "on_each_pair's_order": {"agree": 1, "disagree": 0}, "mean_difference": 0.0, "mean_absolute_difference_as_percent_of_the_mean_size": 2.7, "mean_absolute_difference_in_changes_between_members_as_percent_of_their_mean_size": 7.6}}}]}